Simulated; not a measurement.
{"material": "amorphous La₄₄Zr₃₂Al₂₄ oxynitride with 27% N", "family": "amorphous high-κ oxides", "design": {"base": "La", "second": "Zr", "second_percent": 32, "third": "Al", "third_percent": 24, "fourth": null, "fourth_percent": 0, "nitrogen": 27}, "nominal_atomic_percent": {"Al": 9.75, "La": 17.87, "N": 16.04, "O": 43.36, "Zr": 12.99}, "method": "One cell of this glass, which learned potentials quenched from the melt and DFT then relaxed. One cell's values scatter about the glass's. Springs kept the hot anions from pairing. So fast a quench leaves more disorder than a real glass has, and the composition may really crystallise or unmix. VASP then calculated the cells in r²SCAN+rVV10 at one k-point, without spin. A cell counts as relaxed if no force is over 0.15 eV/Å. A learned potential proposes how the ions follow a strain or a field, and directions in which it slides are pinned. That can leave one cell's modulus a fifth too high. The moduli are Voigt's averages, an upper bound. Neighbours are counted within 1.32 times the cation's usual distance to its three nearest anions, and their means are over the cations. The mean bond length averages each kind of bond's median. The formation energy is from the elements' crystals and molecules, whose runs had their own cutoff and k-meshes, with no correction. The electrons' responses are plain r²SCAN's. The spectrum is of independent electrons on a finer mesh, with the empty bands raised by HSE06's shift. Tauc's line is fitted where α is 30,000 to 200,000 per cm, and no gap is given where it ends well below the cells' lowest transitions. The index is at 633 nm, from ε∞ in a finite field, with that spectrum's dispersion.", "check_against_measurements": {"summary": "Against measurements on dense films and bulk glasses of oxides and oxynitrides, this method's mean error, and its root-mean-square error in a change, were: density 1% low and 5% (45 cases); Young's modulus 18% low and 21% (29 cases); index 1% high and 3% (34 cases); dielectric constant κ 3% low and 37% (76 cases); Tauc gap 13% low and 23% (31 cases, and 1 with no value). Over amorphous materials of all sorts, they were 1% high and 2% for 50 bond lengths, and 1% high and 13% for 53 coordination numbers. No formation energy or thermal conductivity was compared.", "properties": {"density": {"bar": "met", "least_change_taken_as_resolved": "12%"}, "Young's modulus": {"bar": "missed, with an error in a change of 21% (23% among films), against a bar of 11% and 64% for predicting no change", "least_change_taken_as_resolved": "26%"}, "refractive index": {"bar": "missed, with an error in a change of 4.1% among films, against a bar of 3.5% and 19% for predicting no change", "least_change_taken_as_resolved": "7%"}, "dielectric constant κ": {"bar": "missed, with an error in a change of 37% (45% among films), against a bar of 15% and 90% for predicting no change", "least_change_taken_as_resolved": "57%"}, "Tauc gap": {"bar": "missed, with an error in a change of 23%, against a bar of 9% and 39% for predicting no change", "least_change_taken_as_resolved": "26%"}, "mean bond length": {"bar": "missed, with an error in a change of 2.7% among films, against a bar of 2% and 22% for predicting no change", "least_change_taken_as_resolved": "4%"}, "mean coordination number": {"bar": "missed, with an error in a change of 13% (15% among films), against a bar of 10% and 69% for predicting no change", "least_change_taken_as_resolved": "17%"}}}, "known_limit": "In the comparison with measurements, five of nine films with much La or Zr had a calculated κ of 1.6 to 1.8 times the measured one, though two of LaLuO₃ had a third too little. So a rise in κ that comes from adding either may not be real.", "atoms_in_the_cell": {"Al": 10, "La": 18, "N": 16, "O": 44, "Zr": 13}, "density_g_per_cm3": 5.435, "youngs_modulus_gpa": 100.198, "mean_coordination": 5.683, "mean_bond_length_angstrom": 2.259, "formation_energy_ev_per_atom": -3.02, "bulk_modulus_gpa": 90.874, "shear_modulus_gpa": 38.062, "failures": [], "structure_from_the_learned_potential": {"cubic_cell_side_angstrom": 11.433, "positions_angstrom": {"Al": [[10.209, 7.057, 1.322], [1.599, 2.442, 10.037], [7.648, 1.054, 0.659], [5.238, 1.389, 5.969], [8.57, 9.249, 11.41], [3.232, 8.371, 8.414], [9.268, 8.653, 4.763], [1.131, 11.184, 0.493], [9.831, 10.477, 1.922], [7.822, 0.596, 7.212]], "La": [[6.412, 6.547, 9.84], [10.17, 0.622, 10.062], [4.63, 4.788, 6.881], [10.472, 4.46, 10.777], [7.0, 6.821, 3.478], [3.841, 8.643, 0.885], [6.81, 11.314, 3.508], [8.174, 2.957, 5.05], [10.702, 0.14, 5.056], [1.809, 2.913, 5.187], [4.715, 3.657, 3.364], [5.889, 8.983, 6.312], [4.478, 0.968, 0.526], [3.091, 10.988, 3.863], [10.731, 5.259, 4.702], [1.596, 5.704, 8.307], [7.011, 2.921, 9.427], [6.274, 10.217, 9.67]], "N": [[0.934, 3.897, 7.04], [9.031, 3.629, 3.002], [1.7, 9.049, 4.727], [11.125, 7.88, 8.586], [10.238, 9.303, 6.217], [1.833, 9.978, 1.699], [7.713, 7.543, 7.844], [2.981, 4.286, 1.467], [3.047, 7.229, 6.943], [0.177, 6.486, 0.167], [11.234, 2.657, 9.546], [1.959, 1.412, 0.169], [8.898, 2.359, 0.384], [10.097, 8.821, 0.843], [8.844, 6.835, 4.977], [2.431, 7.219, 2.657]], "O": [[10.551, 2.445, 5.435], [0.54, 1.574, 3.175], [2.554, 1.546, 8.836], [8.773, 1.645, 8.281], [6.132, 2.0, 4.545], [9.364, 4.418, 6.921], [4.83, 10.509, 2.366], [6.472, 1.606, 1.82], [8.374, 0.654, 5.571], [4.371, 10.397, 10.917], [0.673, 6.63, 5.871], [4.732, 6.488, 0.047], [8.208, 10.763, 0.952], [8.994, 9.882, 9.797], [10.876, 0.198, 0.993], [8.736, 6.095, 1.499], [7.042, 8.466, 11.118], [4.048, 5.408, 9.009], [2.159, 9.672, 7.753], [5.019, 11.112, 5.475], [6.685, 0.848, 10.623], [3.488, 5.115, 4.795], [2.372, 7.945, 9.947], [0.033, 3.564, 1.166], [7.579, 9.175, 4.393], [1.825, 0.564, 5.801], [1.054, 4.376, 3.459], [4.947, 7.764, 4.52], [3.374, 1.763, 2.903], [1.977, 4.177, 10.195], [6.277, 4.885, 2.274], [10.269, 9.54, 3.469], [5.12, 3.231, 10.861], [6.682, 4.85, 8.041], [4.03, 2.644, 6.019], [9.242, 0.492, 3.003], [6.27, 1.467, 7.39], [0.662, 10.464, 10.327], [11.116, 6.795, 2.84], [4.952, 8.693, 8.516], [6.575, 5.185, 5.312], [11.194, 0.601, 7.63], [7.564, 10.335, 7.554], [7.928, 4.766, 10.699]], "Zr": [[1.687, 0.199, 7.752], [3.832, 4.719, 11.008], [1.777, 2.6, 1.831], [7.976, 5.88, 6.69], [10.162, 2.159, 2.142], [0.412, 8.359, 10.42], [9.254, 8.846, 8.009], [1.406, 5.65, 1.881], [0.739, 8.473, 6.552], [0.865, 8.623, 2.917], [10.716, 2.842, 7.506], [3.047, 7.118, 4.803], [7.888, 4.221, 1.353]]}}, "structure_relaxed_by_dft": {"cubic_cell_side_angstrom": 11.427, "positions_angstrom": {"Al": [[10.199, 7.056, 1.298], [1.62, 2.441, 10.051], [7.654, 1.055, 0.648], [5.251, 1.394, 5.978], [8.576, 9.25, 11.389], [3.202, 8.364, 8.429], [9.239, 8.63, 4.764], [1.137, 11.185, 0.487], [9.827, 10.473, 1.913], [7.833, 0.577, 7.206]], "La": [[6.376, 6.542, 9.827], [10.175, 0.613, 10.031], [4.572, 4.783, 6.923], [10.425, 4.45, 10.766], [6.947, 6.798, 3.503], [3.852, 8.661, 0.908], [6.82, 11.295, 3.507], [8.206, 2.911, 5.011], [10.752, 0.116, 5.043], [1.793, 2.943, 5.191], [4.754, 3.641, 3.4], [5.881, 8.99, 6.303], [4.493, 0.967, 0.542], [3.097, 10.997, 3.873], [10.7, 5.254, 4.67], [1.554, 5.706, 8.473], [7.026, 2.911, 9.421], [6.262, 10.199, 9.661]], "N": [[0.911, 3.971, 7.032], [9.037, 3.622, 2.968], [1.641, 9.2, 4.722], [11.122, 7.836, 8.586], [10.23, 9.272, 6.212], [1.817, 9.976, 1.701], [7.697, 7.509, 7.833], [2.999, 4.304, 1.508], [2.872, 7.212, 6.992], [0.178, 6.472, 0.142], [11.25, 2.675, 9.535], [1.97, 1.414, 0.181], [8.9, 2.369, 0.344], [10.113, 8.823, 0.821], [8.81, 6.799, 4.972], [2.412, 7.235, 2.686]], "O": [[10.591, 2.444, 5.429], [0.568, 1.563, 3.175], [2.581, 1.57, 8.839], [8.788, 1.628, 8.269], [6.143, 1.98, 4.548], [9.327, 4.371, 6.919], [4.856, 10.468, 2.375], [6.487, 1.592, 1.826], [8.401, 0.631, 5.566], [4.361, 10.408, 10.909], [0.737, 6.737, 5.527], [4.714, 6.522, 0.108], [8.214, 10.759, 0.949], [9.006, 9.877, 9.78], [10.878, 0.198, 0.995], [8.722, 6.109, 1.492], [7.047, 8.469, 11.091], [4.052, 5.454, 9.064], [2.172, 9.69, 7.757], [5.023, 11.113, 5.493], [6.693, 0.837, 10.608], [3.45, 5.081, 4.81], [2.36, 7.96, 9.975], [0.051, 3.529, 1.123], [7.545, 9.146, 4.396], [1.84, 0.61, 5.793], [1.016, 4.357, 3.41], [4.887, 7.704, 4.608], [3.404, 1.766, 2.884], [2.029, 4.156, 10.243], [6.272, 4.871, 2.267], [10.224, 9.517, 3.45], [5.176, 3.255, 10.915], [6.631, 4.828, 8.037], [4.042, 2.645, 6.012], [9.251, 0.5, 3.001], [6.291, 1.466, 7.391], [0.665, 10.48, 10.315], [11.105, 6.79, 2.799], [4.93, 8.659, 8.501], [6.528, 5.148, 5.304], [11.216, 0.608, 7.609], [7.55, 10.318, 7.559], [7.917, 4.781, 10.662]], "Zr": [[1.724, 0.217, 7.746], [3.87, 4.728, 11.064], [1.8, 2.604, 1.843], [7.942, 5.84, 6.68], [10.18, 2.145, 2.101], [0.393, 8.375, 10.43], [9.261, 8.805, 8.0], [1.394, 5.656, 1.868], [0.783, 8.458, 6.513], [0.847, 8.642, 2.929], [10.726, 2.845, 7.489], [2.963, 7.038, 4.804], [7.884, 4.238, 1.331]]}}, "run_times": ["melt and quench on the learned potential PET-MAD-S 1.6 (with VASP's single points, to correct its pressure), 6 runs (96 to 101 atoms): 5,329 to 7,775 s each on 4 vCPUs (AMD EPYC).", "r²SCAN+rVV10 relaxation in VASP, 6 runs (96 to 101 atoms): 376 to 2,618 s each on 16 vCPUs (AMD EPYC, Intel Xeon).", "r²SCAN response to a field in VASP, 4 runs (96 to 101 atoms): 1,990 to 3,060 s each on 16 vCPUs (AMD EPYC, Intel Xeon).", "r²SCAN+rVV10 force constants in VASP, 4 runs (96 to 101 atoms): 588 to 921 s each on 16 vCPUs (AMD EPYC, Intel Xeon).", "r²SCAN+rVV10 elastic constants in VASP, 6 runs (96 to 101 atoms): 1,034 to 1,710 s each on 16 vCPUs (AMD EPYC, Intel Xeon).", "HSE06 levels in VASP, 4 runs (96 to 101 atoms): 335 to 562 s each on 16 vCPUs (AMD EPYC, Intel Xeon).", "r²SCAN optical spectrum in VASP, 4 runs (96 to 101 atoms): 935 to 1,139 s each on 16 vCPUs (AMD EPYC, Intel Xeon)."]}